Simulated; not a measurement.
{"formula": "Pd4Cu5Ag", "space_group": "P4/mmm", "property": "plasma frequency and Fermi velocity", "method": {"name": "r²SCAN", "program": "The DFT code and BoltzTraP2 26.3.1", "known_error": "In our tests on 28 metals, its plasma frequencies missed the measured ones by 13% in the median and were mostly too high, most of all in the magnets Fe and FeSn, at 1.7 and 2.6 times the measured."}, "notes": ["BoltzTraP2 interpolated the bands from 387 irreducible k-points. The sums over the Fermi surface are at 300 K, without spin–orbit coupling. The plasma frequency is Drude's, unscreened. All electrons are taken to have one mean free path λ, which isn't calculated. Correlations that make electrons heavier are left out."], "structure": {"cell": {"a": 3.003, "c": 14.894}, "sites": [["Pd", "2g", 0, 0, 0.0988], ["Pd", "2g", 0, 0, 0.2967], ["Cu", "1c", 0.5, 0.5, 0], ["Cu", "2h", 0.5, 0.5, 0.197], ["Cu", "2h", 0.5, 0.5, 0.3932], ["Ag", "1b", 0, 0, 0.5]], "relaxed_in": "r²SCAN", "starting_structure": "a calculated one from the Alexandria database"}, "values": {"plasma_frequency_eV": 5.87, "rms_fermi_velocity_1e5_m_per_s": 8.61, "resistivity_times_mean_free_path_1e-16_ohm_m2": 12.7, "lowest_plasma_frequency_eV": 5.74, "highest_plasma_frequency_eV": 5.94, "resistivity_times_mean_free_path_along_best_axis_1e-16_ohm_m2": 12.2, "resistivity_times_mean_free_path_along_worst_axis_1e-16_ohm_m2": 13.7}, "ground_state": {"method": "r²SCAN", "program": "dft", "energy_above_hull_meV_per_atom": 20, "magnetic_order": "none"}, "notes_on_the_results": {"notes": ["The plasma frequency is 5.94 eV in the ab plane and 5.74 along c, with a root mean square of 5.87. On their own k-mesh, these sums have 0.24 states per eV and atom at the Fermi level.", "The resistivity times λ is 12.2 × 10⁻¹⁶ Ω m² in the ab plane and 13.7 along c, with a harmonic mean of 12.7."]}, "run_times": {"this_property": ["r²SCAN single point with band energies (10 atoms, 324 k-points, bands at 70 k-points): 25 s on 4 vCPUs (AMD EPYC).", "r²SCAN single point with band energies, 4 runs (10 atoms, 324 k-points): from 7 s (bands at 156 k-points) to 23 s (bands at 320 k-points) on 16 vCPUs (AMD EPYC), summing to 68 s.", "BoltzTraP2, band interpolation and Boltzmann transport, 3 runs (10 atoms, 11 bands): from 10 s (387 irreducible k-points) to 11 s (156 irreducible k-points) on 4 vCPUs (AMD EPYC), summing to 32 s.", "Together these used 22 vCPU-minutes."]}}